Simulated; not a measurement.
{"formula": "Ba2Lu2O5", "space_group": "P4/mmm", "property": "dielectric response", "method": {"name": "r²SCAN perturbation theory, at 0 K", "program": "dft", "known_error": "In our tests against measurements, in r²SCAN, electronic permittivities of main-group and closed-shell compounds were typically 4% too high (65 crystals)."}, "notes": ["The indices and the reflectance, at normal incidence, hold well below the gap and above the vibrations, and the polarisability is by Clausius and Mossotti's relation. A single permittivity is a mean over directions, and the single index and the reflectance follow from the mean electronic permittivity. The principal indices are listed lowest first, and the birefringence is their spread.", "Tensors have x along a and y in the plane of a and b, and a Born tensor is that of the atom at its site's listed position, with a row for each direction of the field. An element's sites are numbered in the structure's order.", "The listed frequencies are harmonic, at Γ and transverse, with each degenerate set given once, and a negative one is imaginary. Stability away from Γ wasn't calculated.", "The remaining notes are on the crystal's structure and ground state.", "The gap in r²SCAN is typically 20 to 30% too narrow, by our tests."], "caution": "Some of these results are doubtful; see the notes after them.", "values": {"static_permittivity": null, "electronic_permittivity": 4.02, "ionic_permittivity": null, "refractive_index": 2.0, "principal_refractive_indices": [1.993, 1.993, 2.026], "birefringence": 0.034, "reflectance_below_the_gap": 0.112, "electronic_polarisability_Å3_per_formula_unit": 18.5, "static_permittivity_tensor": null, "electronic_permittivity_tensor": [[3.97, 0, 0], [0, 3.97, 0], [0, 0, 4.11]], "born_charges_e": [{"site": "Ba1", "mean": 2.7, "tensor": [[2.66, 0, 0], [0, 2.66, 0], [0, 0, 2.78]]}, {"site": "Ba2", "mean": 2.68, "tensor": [[2.4, 0, 0], [0, 2.4, 0], [0, 0, 3.23]]}, {"site": "Lu", "mean": 3.5, "tensor": [[3.88, 0, 0], [0, 3.88, 0], [0, 0, 2.75]]}, {"site": "O1", "mean": -2.28, "tensor": [[-1.68, 0, 0], [0, -1.68, 0], [0, 0, -3.5]]}, {"site": "O2", "mean": -2.53, "tensor": [[-3.42, 0, 0], [0, -2.16, 0], [0, 0, -2.0]]}], "infrared_active_frequencies_cm-1": [-12, 54, 116, 138, 187, 232, 238, 470, 724], "permittivity_that_each_adds": null, "other_optical_frequencies_cm-1": [86, 100, 168, 202, 248, 373, 468], "highest_polar_longitudinal_frequency_cm-1": 767}, "structure": {"cell": {"a": 4.307, "c": 8.331}, "sites": [["Ba", "1a", 0, 0, 0], ["Ba", "1b", 0, 0, 0.5], ["Lu", "2h", 0.5, 0.5, 0.2465], ["O", "1c", 0.5, 0.5, 0], ["O", "4i", 0, 0.5, 0.2869]], "relaxed_in": "r²SCAN", "starting_structure": "a calculated one from the Open Quantum Materials Database"}, "ground_state": {"method": "r²SCAN", "program": "dft", "energy_above_hull_meV_per_atom": 68, "magnetic_order": "none"}, "notes_on_the_results": {"notes": ["The static permittivity is too unsure to count as a result. A polar vibration, at 12i cm⁻¹, is too near zero to tell whether the crystal would distort, since for such a vibration a real frequency under 21 cm⁻¹ can't be told from an imaginary one. From the electrons and the real vibrations alone, the static permittivity would be 31.8 in the plane of a and b and 9.83 along c, with a mean of 24.5. That leaves out a polar vibration that came out imaginary or at zero, so a real crystal's value may be far higher for a field along that vibration's dipole.", "The lowest optical vibration's kinetic energy is 67% Ba, 20% O and 12% Lu, and the highest one's 97% O.", "By site, the lowest vibration's kinetic energy is 67% Ba1, 20% O2 and 12% Lu.", "The structure's symmetry forbids piezoelectricity.", "The remaining notes are on the crystal's structure and ground state.", "Another structure of this formula, one built by analogy in space group Pbam, lies 38 meV per atom below the crystal."]}, "run_times": {"this_property": ["r²SCAN DFPT Γ-point phonons, permittivity and Born charges with their ground state (9 atoms, 100 k-points, further k-points of its own for the field's response): 25 s on 16 vCPUs (AMD EPYC)."]}}